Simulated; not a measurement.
{"formula": "Al3O3N", "space_group": "R-3m", "property": "point defect", "of": {"defect": "S on N's site"}, "method": {"name": "r²SCAN supercell at one k-point, searched from several starting structures in PBEsol, relaxed in VASP, given its energies by single points in our DFT code, corrected for its size, and set against HSE06's band edges", "program": "VASP 6.6.1 for the supercells' structures, with our DFT code for their energies, our DFT code for the band edges and the permittivity, and pydefect 0.10.1 for the correction", "known_error": "Twenty donors' levels were 0.15 eV from measured ones on average, but the seven deeper than 0.1 eV were 0.4 off and the worst 1.4; formation energies were 0.5 eV off for Schottky and Frenkel pairs, nearly all in halides, and a like calculation of neutral oxygen vacancies was 0.8 eV off. All those tests but the oxygen vacancies' had VASP's energies for the supercells, and not our DFT code's. The cells weren't relaxed again in our DFT code, which would usually change the energies only slightly."}, "notes": ["Charges from +1 to −1 were calculated, in a supercell of 84 atoms whose images lie 9.8 Å apart. There, at one mean-value k-point, away from Γ, VASP relaxed eleven defect structures with PBEsol, and then, with r²SCAN, the best at each charge that the defect held. A relaxation stops, often at its first step in the second functional, once it is predicted to gain under 4 meV more in the first or 8 meV in the second, and that gain is counted. One that runs out of steps may have up to 50 meV left. The size correction (after Kumagai and Oba) uses a static permittivity of 9.6 to 10.2 by axis.", "The remaining notes are on the crystal's structure and ground state.", "The gap in r²SCAN is typically 20 to 30% too narrow, by our tests."], "caution": "Some of these results are doubtful; see the notes after them.", "values": {"host_band_gap_eV": 5.85, "stable_charges": null, "transition_levels": [{"charges": "+1/0", "above_valence_band_eV": null, "below_conduction_band_eV": null}], "formation_energy_with_fermi_level_at_valence_band_top_eV": {"+1": -1.21, "0": null}, "formation_energy_with_fermi_level_in_mid_gap_eV": 1.72, "growth_for_these_energies": {"favours_the_defect": "most", "chemical_potentials_from_elements_at_0_K_eV": {"S": -2.07, "N": -3.26}, "in_equilibrium_with": ["the phases into which the crystal would decompose, in its place", "elemental Al", "solid AlN from the Materials Project", "solid Al₂S₃ from the Materials Project"]}}, "structure": {"cell": {"a": 5.617, "c": 13.954}, "sites": [["Al", "3a", 0, 0, 0], ["Al", "6c", 0, 0, 0.3675], ["Al", "9d", 0.5, 0, 0.5], ["O", "18h", 0.1579, 0.8421, 0.0826], ["N", "6c", 0, 0, 0.2376]], "relaxed_in": "r²SCAN", "starting_structure": "a calculated one from the Materials Project"}, "ground_state": {"method": "r²SCAN", "program": "our DFT code", "energy_above_hull_meV_per_atom": 57, "magnetic_order": "none"}, "notes_on_the_results": {"notes": ["Aligned by the mean electrostatic potential, HSE06's valence-band top lies 0.78 eV below r²SCAN's, and its conduction-band bottom 0.06 eV above r²SCAN's, whose gap is 5.01 eV with the supercell's settings. Unless it is said below, a deep level stays put while those edges move, so its depth changes by that edge's shift.", "The formation energies and levels are from single points in our DFT code with r²SCAN, at the same k-point, on the structures that VASP relaxed: the perfect cell's and the defect's at charges of +1, 0 and −1. The elements' energies are our DFT code's too, as the chemical potentials are. The structures, the spins, the orbitals that decide which states count and the trapped electron's binding are VASP's. So are r²SCAN's own gap and band edges above.", "The level (+1/0) isn't settled: at a charge of 0, the search for a trapped electron found only one that has at most a quarter of its orbital on any one atom, and whose depth this method can't give. Such a carrier can still be a small polaron that one atom shares with its neighbours. By r²SCAN or r²SCAN+rVV10, with the self-interaction taken out, most that we examined had over two thirds of their orbital on seven atoms. Whatever that state's energy, the charges +1 and −1 cross 4.88 eV above the valence-band top and 0.97 eV below the conduction-band bottom, so the donor level is at least that deep.", "At a charge of +1, it has 4 Al at 2.11 to 2.19 Å, where N had 4 Al at 1.81 to 1.90 Å. At a charge of −1, it has 4 Al at 2.21 to 2.33 Å, where N had 4 Al at 1.81 to 1.90 Å, and lies 0.3 Å off the site, and one Al atom has moved 0.8 Å away from the defect's site.", "These energies put the crystal 57 meV per atom above its competing phases of other formulas, so it is taken as level with them, which narrows the chemical potentials' range or fixes them.", "These further numbers aren't settled. A state at a charge of 0 isn't counted, since a carrier might trap itself more deeply. If it is counted, then by r²SCAN's own states, at +1, 0 and −1, (+1/0) lies 1.27 eV below the conduction-band bottom, and (0/−1) lies 0.67 eV below the conduction-band bottom. At a charge of 0 the search for a trapped electron found one that is bound by 1.93 eV, but only 25% of it lies on its leading atom. The distortion that traps the electron costs 2.15 eV, so that its light would peak at 1.77 eV.", "Whether a charge more negative than 0 is stable isn't known, since that turns on an energy that this method can't give.", "These numbers aren't settled, and are only for information. The charges that came out stable are +1 and −1. With the Fermi level at the valence-band top, the formation energy came out at 4.60 eV or less at a charge of 0 and 8.56 eV at −1. A bound isn't a run's energy, but that of the next charge with a weakly bound carrier added. Counted from the valence-band top, the runs put the level (+1/−1) at 4.88 eV.", "N₂ and O₂ are taken as no richer than at 1000 K and 1 bar, and all else is at 0 K. With the Fermi level less than 1.21 eV above the valence-band top its energy is below zero, so it would form until it had pushed the Fermi level back. No growth is in equilibrium with so unstable a crystal. Its own atoms' chemical potentials are on average 0.06 eV higher than those that are used, and one element's may be many times that, which would shift the formation energies, but not the levels. The supercell's shape and volume were held, and the strain around this S reaches its images, so the formation energies may be too high or too low.", "Only the nearest neighbours are listed, so longer bonds may be left out. HSE06 often makes so wide a gap too narrow, by a few tenths of an eV or, in the widest, by over 2 eV, so levels may lie further from one edge or both than is given, and one just inside the true gap may be missed. The edges' error also passes into the formation energies of charged states, and of those with a shallow or localised carrier.", "Another form of this crystal is 4 meV per atom lower, so this one may be unstable to a distortion that this supercell can't hold."]}, "run_times": {"this_property": ["Our DFT code, r²SCAN single point (14 atoms, 4×4×4 k-mesh): 5 s on 4 vCPUs (AMD EPYC).", "Our DFT code, HSE06 single point (14 atoms, 50 k-points): 9 s on 16 vCPUs (AMD EPYC).", "Our DFT code, r²SCAN single point with band energies (14 atoms, 5×5×5 k-mesh, bands at 4 k-points): 9 s on 4 vCPUs (AMD EPYC).", "Our DFT code, r²SCAN DFPT Γ-point phonons, permittivity and Born charges with their ground state (14 atoms, 4×4×4 k-mesh, further k-points of its own for the field's response): 13 s on 16 vCPUs (AMD EPYC).", "pydefect, finite-size charge corrections, 14 runs: 2 to 8 s each on 4 vCPUs, summing to 68 s.", "Our DFT code, r²SCAN single point, 4 runs (84 atoms, 1 k-point): from 16 s to 59 s (spin-polarised) on 4 vCPUs (Intel Xeon), summing to 2.4 min.", "Its runs, timed or not, include those on the perfect crystal, and any on an element, but not those behind its hull of competing phases."]}}